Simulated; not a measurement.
{"material": "amorphous SiO₂/largely crystalline HfO₂ with an oxide layer of 75% La and 25% Tl", "family": "dipole layers between amorphous silica and largely crystalline hafnia", "design": {"dopant": "Tl", "codopant": "La", "share": 75}, "added_cations_1e14_per_cm2": {"La": 5.44, "Tl": 1.81}, "method": "Learned potentials made this structure. NEP89 quenched the two films, and PET-MAD relaxed them, and then, with every mass set to 25 u, melted the middle of the stack at 5000 K, held it at 3200 K for 4.5 ps, cooled it to 1400 K in 9 ps and then to 100 K, and relaxed it. r²SCAN at 500 eV (PAW, Γ point, dipole correction) then relaxed it for up to 12 steps, towards 0.12 eV/Å. Atoms tagged 0 stayed where the potentials put them, and those tagged 2 moved as one body. The undoped stacks' and crystalline oxides' values were calculated beforehand in the DFT code, with the same PAW files. A threshold shift is the vacuum step of a blank, which is the same stack with a layer of HfO₂, less this stack's.", "check_against_measurements": "This method missed its check: for six elements, differences between mean shifts were 0.32 V off, where 0.25 was allowed and predicting no change gives 0.44. That supports a large change's direction, and not its size. The other quantities are unchecked. No measured shift was compared for Tl.", "limits": "There is no silicon channel, gate metal or fixed charge, and the layer was put at the interface by hand. The potentials have no explicit long-range electrostatics. PET-MAD's energies favour large dipoles more than r²SCAN's do, so it probably exaggerates differences between layers. The slab's free faces can set its gap. The melt's height is fixed by an assumed volume for each oxide, which the added thickness mostly repeats.", "note": "This is one small glass. Its step scatters from glass to glass by 0.6 to 1.2 V, depending on the layer, so only the mean of many is a prediction. A state's shares are as the DFT code divides it among the atoms, and another division would give other shares.", "zero_of_the_shifts": "The blank only adds HfO₂ to HfO₂, which should shift nothing, yet its vacuum step lies 0.26 ± 0.05 V from that of the stack with no layer, for an unknown cause. So the zero of these shifts is unsure by about that much, and those from the blank were mostly more negative than the measured ones.", "threshold_shift_of_all_cells_V": {"mean": -0.825, "standard_error": 0.069, "cells": 127, "mean_from_the_stack_with_no_layer": -0.556}, "r2SCAN": {"vacuum_step_hafnia_less_silica_eV": -1.078, "slab_gap_eV": 3.681, "highest_filled_state_shares": {"Si": 0.03, "O": 0.9, "Hf": 0.0, "La": 0.02, "Tl": 0.05}, "lowest_empty_state_shares": {"Si": 0.0, "O": 0.39, "Hf": 0.61, "La": 0.0, "Tl": 0.0}, "threshold_shift_V": -0.763, "largest_force_left_eV_per_angstrom": 0.108, "dopants": {"La": {"effective_coordination_number": 4.53, "oxygen_bond_angstrom": 2.371, "share_of_its_oxygens_on_Si": 0.5, "share_of_its_oxygens_on_Hf": 0.62}, "Tl": {"effective_coordination_number": 5.29, "oxygen_bond_angstrom": 2.791, "share_of_its_oxygens_on_Si": 0.71, "share_of_its_oxygens_on_Hf": 0.29}}, "Si_O_Si_bridges": 40, "oxygens_on_one_Si": 17, "O_O_bonds": 0}, "structure_from_the_learned_potentials": {"cell_angstrom": [10.5, 10.5, 29.0], "elements": "Si O O O O Si Si O O O Si O Si O O Si Si O Si Si O O O O O O O Si O O Si O O O O O O O Si O Si Si O O Si O Si O O O O Si O O O O Si O O O Si O O Si O O Si O O Si Si Si O O O O Hf O O Hf Hf O O O O O Hf O O O O O Hf O O O Hf O O O O O O Hf O O Hf Hf Hf O O O O O Hf O O Hf Hf Hf O O Hf O O Hf O O O O Hf Hf O O Hf O Hf O Hf Hf O Hf Hf O La O Tl La O Tl O O La O O O O O O La La La", "tags": "111110100100100011010101010011010011110010011010100100100001111001011011112111211211121112121122212211112122121221111112222221212122112222122222111111111111111111", "positions_angstrom": [[8.807, 4.626, 11.589], [0.43, 7.846, 15.401], [2.799, 8.528, 9.926], [6.585, 0.296, 12.47], [9.854, 7.303, 12.841], [1.683, 9.349, 5.771], [9.194, 6.854, 9.483], [3.358, 4.165, 8.367], [4.925, 0.256, 5.529], [8.989, 9.757, 12.567], [9.61, 0.079, 5.956], [5.833, 0.377, 7.996], [3.632, 2.712, 11.366], [0.012, 7.313, 8.648], [5.95, 8.423, 5.2], [5.747, 9.278, 8.266], [8.811, 2.355, 9.823], [2.017, 3.009, 11.583], [7.364, 8.308, 6.044], [7.245, 7.461, 15.792], [2.105, 6.207, 7.615], [0.262, 5.5, 14.659], [8.967, 1.576, 5.778], [7.442, 2.763, 19.548], [4.511, 8.769, 7.32], [5.428, 8.689, 9.721], [7.072, 8.589, 7.627], [4.584, 9.181, 5.726], [10.362, 2.879, 9.832], [2.628, 10.223, 11.918], [1.116, 0.447, 8.076], [4.054, 1.887, 12.679], [8.209, 4.13, 6.468], [3.106, 8.949, 5.048], [1.49, 9.763, 17.832], [1.52, 5.001, 9.992], [8.56, 1.075, 10.763], [8.585, 1.747, 13.472], [8.014, 2.541, 6.7], [8.266, 6.064, 8.368], [9.604, 8.505, 11.778], [0.682, 6.831, 7.243], [0.907, 7.991, 6.165], [0.576, 8.725, 11.235], [8.132, 0.666, 12.346], [1.533, 2.036, 8.061], [0.088, 4.321, 18.678], [8.243, 2.182, 8.272], [9.434, 5.699, 10.554], [2.145, 10.183, 7.083], [6.48, 2.259, 6.292], [1.837, 9.564, 10.73], [10.131, 0.107, 7.513], [10.202, 5.732, 6.587], [7.83, 5.041, 12.754], [7.892, 6.78, 5.874], [8.597, 5.654, 6.818], [3.987, 2.076, 7.101], [8.492, 9.428, 5.636], [8.687, 8.06, 10.46], [0.815, 3.76, 10.845], [3.939, 6.339, 9.545], [8.007, 3.573, 10.585], [5.31, 1.259, 6.733], [0.48, 10.253, 5.077], [3.638, 2.084, 9.782], [3.064, 2.584, 8.3], [1.224, 0.052, 9.605], [4.533, 7.58, 11.866], [2.675, 5.5, 8.934], [4.171, 7.787, 10.322], [10.016, 6.935, 14.393], [3.856, 2.682, 20.134], [1.118, 6.707, 18.09], [1.9, 9.385, 22.138], [7.206, 0.243, 20.288], [7.217, 9.316, 18.508], [4.531, 4.075, 11.305], [8.899, 9.385, 22.136], [4.821, 6.07, 16.185], [1.879, 6.304, 19.884], [3.65, 9.058, 23.951], [5.52, 8.089, 18.15], [7.876, 3.412, 16.539], [0.311, 0.363, 20.26], [1.896, 1.412, 21.936], [7.155, 4.388, 18.1], [0.041, 5.33, 20.291], [3.213, 7.269, 16.14], [5.399, 4.133, 22.137], [2.698, 2.102, 17.889], [8.9, 4.136, 22.14], [5.443, 6.853, 19.772], [3.152, 7.935, 19.62], [3.649, 1.366, 23.891], [0.148, 6.618, 23.901], [3.651, 10.497, 22.42], [5.615, 0.254, 18.251], [7.15, 6.616, 23.896], [1.901, 4.136, 22.135], [7.163, 8.008, 20.098], [3.708, 0.271, 15.346], [3.128, 0.168, 20.123], [5.661, 1.655, 19.643], [0.152, 3.807, 23.95], [7.506, 8.954, 16.389], [5.399, 7.912, 23.527], [0.148, 10.499, 22.421], [3.753, 3.99, 18.517], [7.148, 3.807, 23.952], [10.402, 2.755, 19.254], [0.149, 9.06, 23.95], [8.897, 1.413, 21.94], [3.762, 5.455, 20.258], [1.501, 6.06, 16.324], [1.791, 4.259, 19.168], [8.495, 6.98, 14.913], [8.929, 1.408, 19.758], [8.984, 6.884, 19.776], [8.899, 7.913, 23.527], [8.901, 6.664, 21.942], [3.651, 6.616, 23.899], [5.399, 2.661, 23.526], [5.397, 1.412, 21.94], [0.149, 1.366, 23.893], [2.003, 1.895, 19.763], [7.148, 9.058, 23.951], [8.659, 0.406, 18.088], [5.397, 6.66, 21.943], [4.88, 4.791, 14.727], [8.9, 2.661, 23.526], [1.898, 7.914, 23.53], [5.472, 2.987, 18.055], [7.02, 5.518, 20.094], [0.15, 5.251, 22.427], [5.4, 9.383, 22.134], [3.65, 5.25, 22.425], [7.15, 1.365, 23.897], [1.606, 9.27, 19.722], [7.15, 5.248, 22.425], [1.898, 6.664, 21.946], [1.9, 2.661, 23.522], [7.151, 10.499, 22.423], [3.649, 3.807, 23.95], [5.551, 5.584, 12.786], [0.331, 7.865, 20.305], [6.425, 1.666, 15.583], [4.534, 10.146, 13.078], [0.472, 1.514, 15.557], [5.889, 4.272, 9.136], [10.26, 4.029, 12.103], [6.964, 6.168, 16.779], [2.591, 2.189, 15.51], [5.17, 5.456, 18.191], [3.096, 4.715, 16.677], [9.011, 8.25, 18.357], [0.413, 4.326, 17.037], [9.062, 5.11, 18.52], [5.835, 7.444, 14.939], [3.814, 9.453, 17.216], [9.544, 3.315, 14.943], [10.082, 9.864, 16.497]]}, "structure_after_r2SCAN": {"cell_angstrom": [10.5, 10.5, 29.0], "elements": "Si O O O O Si Si O O O Si O Si O O Si Si O Si Si O O O O O O O Si O O Si O O O O O O O Si O Si Si O O Si O Si O O O O Si O O O O Si O O O Si O O Si O O Si O O Si Si Si O O O O Hf O O Hf Hf O O O O O Hf O O O O O Hf O O O Hf O O O O O O Hf O O Hf Hf Hf O O O O O Hf O O Hf Hf Hf O O Hf O O Hf O O O O Hf Hf O O Hf O Hf O Hf Hf O Hf Hf O La O Tl La O Tl O O La O O O O O O La La La", "tags": "111110100100100011010101010011010011110010011010100100100001111001011011112111211211121112121122212211112122121221111112222221212122112222122222111111111111111111", "positions_angstrom": [[8.795, 4.66, 11.542], [-0.111, 7.954, 15.161], [2.758, 8.565, 9.877], [6.442, 0.03, 12.239], [9.5, 7.356, 12.609], [1.683, 9.349, 5.771], [9.161, 6.912, 9.446], [3.358, 4.165, 8.367], [4.925, 0.256, 5.529], [8.975, 9.876, 12.47], [9.61, 0.079, 5.956], [5.833, 0.377, 7.996], [3.638, 2.687, 11.34], [0.012, 7.313, 8.648], [5.95, 8.423, 5.2], [5.747, 9.278, 8.266], [8.787, 2.372, 9.805], [2.018, 3.013, 11.577], [7.364, 8.308, 6.044], [6.724, 7.621, 15.486], [2.105, 6.207, 7.615], [-0.267, 5.608, 14.413], [8.967, 1.576, 5.778], [6.903, 2.864, 19.188], [4.511, 8.769, 7.32], [5.408, 8.669, 9.704], [7.072, 8.589, 7.627], [4.584, 9.181, 5.726], [10.358, 2.831, 9.828], [2.493, 10.172, 11.947], [1.116, 0.447, 8.076], [4.031, 1.829, 12.627], [8.209, 4.13, 6.468], [3.106, 8.949, 5.048], [0.856, 9.89, 17.492], [1.499, 4.989, 9.966], [8.407, 1.103, 10.696], [8.158, 1.746, 13.371], [8.014, 2.541, 6.7], [8.266, 6.064, 8.368], [9.475, 8.614, 11.616], [0.682, 6.831, 7.243], [0.907, 7.991, 6.165], [0.493, 8.675, 11.151], [7.913, 0.637, 12.225], [1.533, 2.036, 8.061], [-0.451, 4.409, 18.333], [8.243, 2.182, 8.272], [9.367, 5.804, 10.57], [2.145, 10.183, 7.083], [6.48, 2.259, 6.292], [1.76, 9.545, 10.713], [10.131, 0.107, 7.513], [10.202, 5.732, 6.587], [7.818, 4.939, 12.754], [7.892, 6.78, 5.874], [8.597, 5.654, 6.818], [3.987, 2.076, 7.101], [8.492, 9.428, 5.636], [8.599, 8.201, 10.267], [0.812, 3.737, 10.814], [3.924, 6.351, 9.538], [8.016, 3.637, 10.508], [5.31, 1.259, 6.733], [0.48, 10.253, 5.077], [3.627, 2.059, 9.766], [3.064, 2.584, 8.3], [1.184, 0.074, 9.61], [4.427, 7.612, 11.827], [2.675, 5.5, 8.934], [4.12, 7.816, 10.276], [9.5, 7.037, 14.16], [3.294, 2.763, 19.748], [0.542, 6.772, 17.757], [1.331, 9.482, 21.752], [6.665, 0.34, 19.915], [6.679, 9.419, 18.159], [4.527, 4.051, 11.249], [8.329, 9.482, 21.751], [4.298, 6.227, 15.889], [1.338, 6.379, 19.519], [3.081, 9.156, 23.565], [4.968, 8.177, 17.782], [7.347, 3.508, 16.219], [-0.281, 0.44, 19.906], [1.326, 1.51, 21.551], [6.611, 4.474, 17.761], [-0.504, 5.397, 19.917], [2.674, 7.396, 15.835], [4.83, 4.23, 21.751], [2.199, 2.187, 17.478], [8.331, 4.234, 21.754], [4.896, 6.944, 19.404], [2.553, 8.033, 19.241], [3.08, 1.463, 23.505], [-0.421, 6.715, 23.515], [3.082, 10.595, 22.034], [5.074, 0.36, 17.917], [6.58, 6.714, 23.51], [1.331, 4.234, 21.749], [6.602, 8.107, 19.741], [3.287, 0.279, 15.093], [2.542, 0.231, 19.714], [5.122, 1.766, 19.285], [-0.417, 3.904, 23.564], [6.944, 9.13, 16.031], [4.83, 8.01, 23.141], [-0.421, 10.597, 22.035], [3.208, 4.065, 18.12], [6.579, 3.904, 23.566], [9.862, 2.832, 18.873], [-0.421, 9.158, 23.564], [8.328, 1.51, 21.554], [3.219, 5.55, 19.875], [0.994, 6.166, 16.004], [1.256, 4.332, 18.809], [7.941, 7.167, 14.537], [8.39, 1.502, 19.382], [8.42, 6.966, 19.391], [8.329, 8.01, 23.141], [8.331, 6.761, 21.557], [3.081, 6.714, 23.513], [4.829, 2.758, 23.14], [4.828, 1.509, 21.554], [-0.42, 1.464, 23.507], [1.463, 1.966, 19.331], [6.578, 9.155, 23.565], [8.126, 0.506, 17.714], [4.828, 6.757, 21.557], [4.538, 4.892, 14.494], [8.33, 2.759, 23.14], [1.329, 8.011, 23.144], [4.938, 3.08, 17.696], [6.467, 5.613, 19.736], [-0.42, 5.349, 22.042], [4.831, 9.48, 21.748], [3.081, 5.348, 22.039], [6.581, 1.463, 23.511], [0.97, 9.343, 19.357], [6.581, 5.346, 22.039], [1.329, 6.761, 21.56], [1.33, 2.759, 23.136], [6.581, 10.597, 22.037], [3.08, 3.905, 23.564], [5.496, 5.627, 12.692], [-0.268, 7.931, 19.954], [5.989, 1.718, 15.308], [4.423, 9.975, 13.079], [0.077, 1.58, 15.175], [5.889, 4.302, 9.062], [10.243, 4.044, 12.038], [6.462, 6.329, 16.462], [2.212, 2.193, 14.999], [4.642, 5.542, 17.833], [2.592, 4.836, 16.299], [8.421, 8.312, 17.972], [-0.113, 4.41, 16.704], [8.514, 5.177, 18.169], [5.318, 7.598, 14.619], [3.229, 9.59, 17.02], [9.098, 3.431, 14.738], [9.549, 10.067, 16.036]]}, "run_times": ["melt and quench of 2 cells with the learned potential PET-MAD, 64 runs (162 atoms): 4,202 to 8,250 s each on 4 vCPUs (AMD EPYC).", "r²SCAN relaxation, 127 runs (162 atoms): 141 to 1,299 s each on 16 vCPUs (AMD EPYC, Intel Xeon).", "HSE06 single point, 4 runs (162 atoms): 503 to 770 s each on 16 vCPUs (AMD EPYC, Intel Xeon)."]}